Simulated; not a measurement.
{"material": "amorphous Tm₀.₈Ta₀.₂O₁.₇ on monolayer MoS₂", "family": "amorphous insulators on monolayer channels", "design": {"channel": "MoS2", "host": "Tm", "guest": "Ta", "share": 0.2, "nitrogen": 0}, "what": "one cell of amorphous Tm₀.₈Ta₀.₂O₁.₇", "formula": "Ta7Tm29O61", "method": "Quenched from the melt with the learned potential PET-MAD, which also gave the vibrations, and relaxed with its cell in r²SCAN (our DFT code). The gap with vibrations is from one snapshot, so its difference from the gap at rest is noisy. A gap is at Γ. It passes over one filled level for every 20 anions, and up to as many empty ones that are spread over fewer than ten atoms. The optical permittivity is from r²SCAN in VASP.", "check_against_measurements": {"summary": "This method failed its check, against 20 barriers for holes by photoemission on MoS₂ and WS₂ of one or more layers. A change of insulator was 1.31 eV off (root mean square), where 0.5 was allowed and predicting no change gives 1.28. The values were 1.0 eV off, and the worst, one each of TiO₂ and ZnO, 2.5 eV. Three changes of channel on silica were 0.95 eV off, against 0.57. Six conduction edges by internal photoemission were from 0.4 eV too low to 1.4 eV too high. These figures are from before hydrogen was tethered to the anions in the melt. The channel's gap, which the barrier for electrons subtracts, is unchecked, as are the density, the permittivity and the bonds.", "properties": {}}, "known_limit": "Where our DFT code holds a lanthanide's 4f shell in the core, it uses pslibrary's PAW files with an added f projector. That projector was set by agreement with VASP, so a repeat in VASP isn't wholly independent.", "caveats": ["The learned potential treated Tm as Lu. DFT has Tm with its 4f shell in the core, so the edges leave out any 4f levels.", "By our own rule, a cell is partly crystallised if its cations' strongest Bragg peak is over half a perfect crystal's. Glassy ones have 0.15 to 0.4 of it, and some lie between.", "The hybrid's gaps of these glasses can miss those of real films by about 2 eV either way. Silica's is 9.9 eV against a measured 8.9 (Afanas'ev and Stesmans, 2000)."], "quench_ps": 14.7, "partly_crystallised": false, "density_g_cm3": 9.054, "optical_permittivity_zz": 3.903, "gap_ev": {"r2scan": 4.16, "hse06": 5.239, "dielectric_dependent_pbe0": 6.061, "dielectric_dependent_pbe0_with_vibrations": 5.925}, "cations": {"Ta": {"anions_around": 5.857, "median_bond_angstrom": 1.964}, "Tm": {"anions_around": 6.793, "median_bond_angstrom": 2.263}}, "largest_force_left_ev_angstrom": 0.023, "structure_from_learned_potential": {"lattice_angstrom": [[10.918, 0.0, 0.0], [0.0, 10.918, 0.0], [0.0, 0.0, 10.918]], "sites_fractional": [["O", 0.4103, 0.1125, 0.6006], ["Tm", 0.7968, 0.2511, 0.8646], ["O", 0.4579, 0.3044, 0.8268], ["O", 0.1656, 0.9808, 0.906], ["Tm", 0.7002, 0.7465, 0.0329], ["Tm", 0.3572, 0.5909, 0.4764], ["O", 0.8998, 0.2424, 0.1867], ["Tm", 0.0775, 0.2545, 0.99], ["O", 0.3937, 0.0497, 0.8752], ["O", 0.9599, 0.3754, 0.4901], ["Tm", 0.2592, 0.0894, 0.737], ["O", 0.3972, 0.7296, 0.6184], ["O", 0.3577, 0.4285, 0.352], ["O", 0.0947, 0.9197, 0.3833], ["O", 0.643, 0.8565, 0.8691], ["Tm", 0.8155, 0.4045, 0.1119], ["Tm", 0.8909, 0.8956, 0.3177], ["Tm", 0.1755, 0.756, 0.2836], ["O", 0.202, 0.6204, 0.1353], ["Tm", 0.5582, 0.0618, 0.2476], ["O", 0.8616, 0.6043, 0.4899], ["O", 0.9565, 0.1283, 0.4784], ["Tm", 0.3636, 0.6136, 0.0259], ["Ta", 0.3009, 0.9612, 0.0103], ["O", 0.0691, 0.0951, 0.6874], ["O", 0.2181, 0.2583, 0.8523], ["O", 0.673, 0.1068, 0.7848], ["O", 0.4523, 0.4292, 0.0356], ["O", 0.728, 0.7581, 0.3044], ["Tm", 0.0096, 0.6183, 0.0586], ["Tm", 0.0513, 0.5535, 0.5464], ["O", 0.58, 0.8841, 0.1376], ["Ta", 0.8386, 0.0879, 0.1276], ["O", 0.9838, 0.7379, 0.2265], ["O", 0.2253, 0.554, 0.6396], ["O", 0.2072, 0.1233, 0.0963], ["O", 0.3677, 0.7566, 0.3515], ["O", 0.7653, 0.0673, 0.2928], ["O", 0.1925, 0.2873, 0.5914], ["Tm", 0.7085, 0.7309, 0.5087], ["Tm", 0.5608, 0.2368, 0.659], ["Tm", 0.3079, 0.4008, 0.7244], ["Ta", 0.5365, 0.7631, 0.2774], ["O", 0.0958, 0.705, 0.8814], ["O", 0.21, 0.3682, 0.0744], ["O", 0.6929, 0.3057, 0.5188], ["Tm", 0.0387, 0.9322, 0.5787], ["O", 0.7773, 0.7313, 0.7081], ["Tm", 0.1805, 0.4372, 0.2513], ["Tm", 0.4113, 0.9143, 0.5261], ["O", 0.9912, 0.4807, 0.2061], ["O", 0.884, 0.7351, 0.9381], ["O", 0.3487, 0.8056, 0.9473], ["O", 0.4019, 0.558, 0.8297], ["O", 0.3115, 0.0434, 0.3666], ["O", 0.6261, 0.6013, 0.9045], ["O", 0.9427, 0.5388, 0.7237], ["Tm", 0.2396, 0.7336, 0.7376], ["Ta", 0.9376, 0.7051, 0.77], ["O", 0.6732, 0.3745, 0.7635], ["O", 0.6819, 0.1283, 0.0673], ["O", 0.5918, 0.8635, 0.6138], ["Ta", 0.1699, 0.0638, 0.2647], ["O", 0.0571, 0.7376, 0.635], ["O", 0.8319, 0.9136, 0.0913], ["O", 0.9323, 0.3763, 0.9574], ["O", 0.5148, 0.6644, 0.1349], ["Ta", 0.0226, 0.2353, 0.5945], ["Tm", 0.5565, 0.7023, 0.742], ["O", 0.9224, 0.1111, 0.9637], ["O", 0.5555, 0.6208, 0.3889], ["O", 0.5144, 0.2254, 0.3445], ["O", 0.2338, 0.9052, 0.164], ["O", 0.6293, 0.5762, 0.6125], ["Tm", 0.3567, 0.2559, 0.0069], ["O", 0.6749, 0.3514, 0.9929], ["Tm", 0.5751, 0.0172, 0.9461], ["O", 0.0022, 0.0271, 0.2023], ["Tm", 0.5645, 0.4098, 0.3929], ["O", 0.1673, 0.594, 0.3965], ["O", 0.9019, 0.2829, 0.7061], ["O", 0.7417, 0.4189, 0.2997], ["O", 0.5435, 0.9146, 0.3746], ["Tm", 0.3387, 0.237, 0.4409], ["Tm", 0.7853, 0.4558, 0.621], ["Tm", 0.8536, 0.5939, 0.2965], ["Tm", 0.9852, 0.9154, 0.9514], ["O", 0.8479, 0.888, 0.5147], ["Ta", 0.5621, 0.4406, 0.8977], ["O", 0.4386, 0.3756, 0.573], ["O", 0.9366, 0.9011, 0.7668], ["O", 0.8062, 0.5958, 0.1048], ["O", 0.1673, 0.2298, 0.3188], ["Tm", 0.8299, 0.2526, 0.3792], ["O", 0.4331, 0.0735, 0.0906], ["Tm", 0.746, 0.9343, 0.7064], ["O", 0.2377, 0.9137, 0.6442]]}, "structure_after_r2scan": {"lattice_angstrom": [[10.875, -0.073, 0.167], [-0.073, 10.934, -0.096], [0.167, -0.096, 11.019]], "sites_fractional": [["O", 0.4097, 0.1083, 0.5959], ["Tm", 0.7995, 0.2526, 0.8637], ["O", 0.4551, 0.3014, 0.8223], ["O", 0.1675, 0.9685, 0.8966], ["Tm", 0.6993, 0.7478, 0.0374], ["Tm", 0.354, 0.5979, 0.4759], ["O", 0.8964, 0.2464, 0.1788], ["Tm", 0.0694, 0.2601, 0.0015], ["O", 0.3917, 0.0519, 0.8679], ["O", 0.9665, 0.3746, 0.4895], ["Tm", 0.2545, 0.0908, 0.7346], ["O", 0.4008, 0.7289, 0.6262], ["O", 0.3532, 0.43, 0.3619], ["O", 0.0999, 0.9285, 0.378], ["O", 0.6479, 0.8567, 0.8735], ["Tm", 0.8033, 0.4071, 0.1131], ["Tm", 0.8904, 0.9033, 0.318], ["Tm", 0.1794, 0.7597, 0.2812], ["O", 0.2062, 0.6203, 0.1358], ["Tm", 0.5388, 0.0631, 0.25], ["O", 0.8641, 0.6023, 0.491], ["O", 0.9511, 0.1274, 0.4737], ["Tm", 0.371, 0.6127, 0.0259], ["Ta", 0.3007, 0.9567, 0.0014], ["O", 0.0651, 0.0913, 0.6793], ["O", 0.212, 0.2581, 0.8551], ["O", 0.6754, 0.106, 0.7833], ["O", 0.4493, 0.4263, 0.0319], ["O", 0.7299, 0.7599, 0.3099], ["Tm", 0.012, 0.6169, 0.0569], ["Tm", 0.0528, 0.5526, 0.5491], ["O", 0.5805, 0.8838, 0.1473], ["Ta", 0.8297, 0.0884, 0.1297], ["O", 0.9873, 0.7431, 0.2268], ["O", 0.227, 0.5534, 0.639], ["O", 0.2036, 0.1212, 0.088], ["O", 0.3677, 0.7647, 0.3605], ["O", 0.7605, 0.0727, 0.2942], ["O", 0.1945, 0.2802, 0.5928], ["Tm", 0.71, 0.7263, 0.5115], ["Tm", 0.5618, 0.231, 0.6574], ["Tm", 0.3076, 0.3996, 0.723], ["Ta", 0.5409, 0.7674, 0.2842], ["O", 0.0956, 0.6934, 0.88], ["O", 0.2105, 0.366, 0.08], ["O", 0.6963, 0.303, 0.5197], ["Tm", 0.0425, 0.9258, 0.5763], ["O", 0.7769, 0.7275, 0.7106], ["Tm", 0.1797, 0.44, 0.2542], ["Tm", 0.421, 0.9095, 0.5358], ["O", 0.9924, 0.4812, 0.2027], ["O", 0.8845, 0.7369, 0.942], ["O", 0.3577, 0.8023, 0.9393], ["O", 0.4068, 0.5508, 0.828], ["O", 0.3264, 0.0558, 0.3359], ["O", 0.6203, 0.6021, 0.9113], ["O", 0.9398, 0.5377, 0.7242], ["Tm", 0.2372, 0.7368, 0.7399], ["Ta", 0.9357, 0.7035, 0.7745], ["O", 0.6741, 0.3717, 0.7627], ["O", 0.6759, 0.1277, 0.0692], ["O", 0.5963, 0.8611, 0.6199], ["Ta", 0.1702, 0.0664, 0.2562], ["O", 0.0584, 0.7353, 0.6388], ["O", 0.8306, 0.914, 0.0958], ["O", 0.9289, 0.3806, 0.9592], ["O", 0.5123, 0.6656, 0.1435], ["Ta", 0.0215, 0.2318, 0.5889], ["Tm", 0.5573, 0.6995, 0.7481], ["O", 0.9184, 0.1117, 0.9629], ["O", 0.5528, 0.6249, 0.3954], ["O", 0.5183, 0.2348, 0.3432], ["O", 0.2294, 0.903, 0.1534], ["O", 0.6282, 0.5708, 0.6128], ["Tm", 0.3519, 0.2522, 0.9998], ["O", 0.6709, 0.3505, 0.9884], ["Tm", 0.5743, 0.0204, 0.9398], ["O", 0.9991, 0.0337, 0.2003], ["Tm", 0.5678, 0.4143, 0.4069], ["O", 0.1657, 0.6001, 0.3961], ["O", 0.9023, 0.2835, 0.7021], ["O", 0.7452, 0.4229, 0.3057], ["O", 0.5468, 0.9199, 0.3808], ["Tm", 0.3392, 0.2383, 0.4374], ["Tm", 0.7872, 0.4544, 0.6213], ["Tm", 0.8608, 0.5969, 0.2978], ["Tm", 0.9824, 0.9201, 0.9532], ["O", 0.8519, 0.8851, 0.5169], ["Ta", 0.5604, 0.4384, 0.8933], ["O", 0.4417, 0.3664, 0.5753], ["O", 0.9392, 0.8968, 0.769], ["O", 0.8062, 0.5984, 0.1094], ["O", 0.1643, 0.2302, 0.3182], ["Tm", 0.8329, 0.2548, 0.3763], ["O", 0.4295, 0.0672, 0.0823], ["Tm", 0.7524, 0.9321, 0.7075], ["O", 0.238, 0.9121, 0.6404]]}, "run_times": ["r²SCAN and HSE06 on the channel in our DFT code, 2 runs (3 to 12 atoms): 8 to 30 s each on 16 vCPUs (AMD EPYC, Intel Xeon).", "melt, quench and vibrations of the glass with PET-MAD, 6 runs (97 atoms): 732 to 1,465 s each on 4 vCPUs (AMD EPYC, Intel Xeon).", "r²SCAN relaxation of the glass in our DFT code, 6 runs (97 atoms): 130 to 481 s each on 16 vCPUs (AMD EPYC, Intel Xeon).", "levels of the glass in our DFT code, once with HSE06 and twice with dielectric-dependent PBE0, 6 runs (97 atoms): 181 to 296 s each on 16 vCPUs (AMD EPYC).", "melt and quench of the film with PET-MAD, 16 runs (120 atoms): 711 to 1,988 s each on 4 vCPUs (AMD EPYC, Intel Xeon).", "relaxation of the sheet on the film with PET-MAD and D3, 16 runs (156 atoms): 234 to 1,237 s each on 4 vCPUs (AMD EPYC, Intel Xeon).", "r²SCAN+rVV10 relaxation of the stack in our DFT code, 16 runs (156 atoms): 74 to 177 s each on 16 vCPUs (AMD EPYC, Intel Xeon)."]}